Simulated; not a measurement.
{"formula": "RbAgB2Cl8", "space_group": "R-3", "property": "electric field gradients and quadrupole couplings", "method": {"name": "r²SCAN+rVV10", "program": "dft", "known_error": "In our tests on 74 crystals, 83 quadrupole couplings of various elements lay typically 10% from the measured ones, and within 25% four times in five, though small ones can be far off."}, "notes": ["The gradients are for atoms at rest. Vzz is the tensor's principal value of largest size. A coupling is the size of eQVzz/h, for the isotope's tabulated quadrupole moment Q (Stone, IAEA, INDC(NDS)-0833, 2021). A site's number counts its element's sites in the structure's order.", "The remaining notes are on the crystal's structure and ground state.", "r²SCAN+rVV10 puts Cu's and Ag's filled d levels too high, so such a compound's gap is typically 1 to 2 eV too narrow, and can close."], "values": {"sites": {"Rb": {"Vzz_1e21_V_per_m2": -0.111, "asymmetry": 0.0, "isotope": "87Rb", "quadrupole_coupling_size_MHz": 0.359, "highest_NQR_line_MHz": 0.179}, "Ag": {"Vzz_1e21_V_per_m2": -1.17, "asymmetry": 0.0}, "B": {"Vzz_1e21_V_per_m2": -0.104, "asymmetry": 0.0, "isotope": "11B", "quadrupole_coupling_size_MHz": 0.102, "highest_NQR_line_MHz": 0.051}, "Cl1": {"Vzz_1e21_V_per_m2": 21.9, "asymmetry": 0.0, "Vzz_axis": "along c (towards a neighbouring B)", "isotope": "35Cl", "quadrupole_coupling_size_MHz": 43.3, "highest_NQR_line_MHz": 21.6}, "Cl2": {"Vzz_1e21_V_per_m2": 21.6, "asymmetry": 0.27, "Vzz_axis": "towards a neighbouring B", "isotope": "35Cl", "quadrupole_coupling_size_MHz": 42.6, "highest_NQR_line_MHz": 21.5}}}, "structure": {"cell": {"a": 6.014, "c": 26.305}, "sites": [["Rb", "3a", 0, 0, 0], ["Ag", "3b", 0, 0, 0.5], ["B", "6c", 0, 0, 0.2515], ["Cl", "6c", 0, 0, 0.3219], ["Cl", "18f", 0.0209, 0.303, 0.7716]], "relaxed_in": "r²SCAN+rVV10", "starting_structure": "a calculated one from the Alexandria database"}, "ground_state": {"method": "r²SCAN+rVV10", "program": "dft", "energy_above_hull_meV_per_atom": 8, "magnetic_order": "none"}, "notes_on_the_results": {"notes": ["By Löwdin's projections, Cl1's p orbital along the axis of Vzz holds 1.48 electrons, and the two across it 1.92 each on average; Cl2's p orbital along the axis of Vzz holds 1.49 electrons, and the two across it 1.91 each on average. These counts move charge from anions to cations, so they compare only between sites with like neighbours, and to about 0.03 electron. In our tests such counts followed large changes of a gradient, but not always those of about 10%."]}, "run_times": {"this_property": ["r²SCAN+rVV10 single point with electric field gradients (12 atoms, 196 k-points): 9 s on 16 vCPUs (Intel Xeon).", "r²SCAN+rVV10 single point (12 atoms, 196 k-points): 14 s on 16 vCPUs (Intel Xeon).", "Together these used 6.1 vCPU-minutes."]}}